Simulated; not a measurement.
{"formula": "Lu2Ti4O11", "space_group": "C2/c", "property": "doping limits", "method": {"name": "r²SCAN supercells of the charged native defects, at one k-point, corrected for their size, and set against HSE06's band edges", "program": "VASP 6.6.1, with our DFT code for the band edges and the permittivity, and pydefect 0.10.1 for the correction", "known_error": "Where two crystals' limits differed by 0.75 eV or more, the one with the lower value had reached the higher measured carrier density in 26 of 26 p-type pairs, mostly against three oxides, and 36 of 47 n-type ones, and in wide gaps the limits can be too hopeful by 0.7 eV or more."}, "notes": ["The limits are from vacancies of Lu, Ti and O; interstitial Lu, Ti and O; the antisites O on Lu, O on Ti, Lu on O, Ti on O, Ti on Lu and Lu on Ti. Of the sites of O, only three were calculated. Net charges are in brackets, with any spin. With its electrons paired, each is taken at its usual charges, or, if it has none, at growing charges of both signs, up to one that is too great for it, and beyond 4 only as far as its ions' full charges lead. Unpaired electrons are tried where one of those states has a level for them. A listed state needn't be the defect's stable one anywhere in the gap, and at a high charge may include carriers that the host traps beside it. The supercell has 102 atoms, and its images lie 10.0 Å apart. There, at one mean-value k-point, away from Γ, VASP relaxed 108 defect structures with PBEsol, and then, with r²SCAN, each defect's best at each charge that it held. A relaxation stops, often at its first step in the second functional, once it is predicted to gain under 4 meV more in the first or 8 meV in the second, and that gain is counted. One that runs out of steps may have up to 50 meV left. The size correction (after Kumagai and Oba) uses a static permittivity of 18 to 47 by axis.", "A limit is the Fermi level at which the first of these native defects costs nothing, and says nothing of whether a dopant dissolves or is shallow.", "The remaining notes are on the crystal's structure and ground state.", "In a wide-gap oxide of Ti, V, Nb, Ta, Mo or W, the gap in r²SCAN is typically 0 to 15% below the measured edge of absorption, by our tests."], "caution": "Some of these results are doubtful; see the notes after them.", "structure": {"cell": {"a": 13.235, "b": 4.991, "c": 12.79, "beta": 111.08}, "sites": [["Lu", "8f", 0.1883, -0.0021, 0.1156], ["Ti", "8f", 0.0319, 0.4815, 0.4031], ["Ti", "8f", 0.1118, 0.0161, 0.8236], ["O", "4e", 0, 0.6819, 0.25], ["O", "8f", 0.0427, 0.1607, 0.1681], ["O", "8f", 0.0763, 0.3504, 0.5551], ["O", "8f", 0.1275, 0.2024, 0.9545], ["O", "8f", 0.1641, 0.3103, 0.39], ["O", "8f", 0.2202, 0.1539, 0.7885]], "relaxed_in": "r²SCAN", "starting_structure": "a guess, made by putting other elements into another crystal's structure, and relaxing or resizing it with learned potentials"}, "values": {"host_band_gap_eV": 4.81, "p_type_limit_above_valence_band_eV": 1.89, "n_type_limit_below_conduction_band_eV": 0.0, "growth_for_these_limits": "the best for each doping", "are_only_lower_bounds": true}, "ground_state": {"method": "r²SCAN", "program": "our DFT code", "energy_above_hull_meV_per_atom": 5, "magnetic_order": "none"}, "notes_on_the_results": {"notes": ["Aligned by the mean electrostatic potential, HSE06's valence-band top lies 0.70 eV below r²SCAN's, and its conduction-band bottom 0.59 eV above r²SCAN's, whose gap is 3.51 eV with the supercell's settings. HSE06 can make a gap this wide too narrow, and both limits too hopeful. In our tests the limits were up to 0.7 eV too hopeful in main-group oxides and nitrides, and the gaps fell shortest in salts, while those of titanates and a tantalate were about right. The chemical potentials are bounded by the crystal's competing phases, calculated in our DFT code with r²SCAN at 0 K, and by O₂ at 1000 K and 1 bar, with free energies from CODATA and the NIST-JANAF tables. Any lower form of its own formula is ignored. These energies put the crystal 5 meV per atom above its competing phases of other formulas, which is within the functional's error, so it is taken as level with them, which narrows the chemical potentials' range or fixes them.", "p-type limit: 1.89 eV, counted from the valence-band top into the gap. With the Fermi level there, interstitial Ti (4+) costs nothing. This is with chemical potentials, counted from the elements at 0 K, of −8.26 eV for Lu, −7.78 eV for Ti and −1.10 eV for O, in equilibrium with O₂ gas at 1000 K and 1 bar, solid TiO₂ from the Materials Project and solid Lu₂Ti₂O₇ (structure by analogy).", "In that growth, with the Fermi level at the valence-band top, the formation energies, in the order in which the donors would pin it, are −7.56 eV for interstitial Ti (4+), −1.57 eV for Ti on Lu (+), −4.36 eV for interstitial Ti (3+, spin 1/2), −8.50 eV for Ti on O (6+), −2.69 eV for the O vacancy (2+), −3.69 eV for interstitial Lu (3+), −5.89 eV for Ti on O (5+, spin 1/2), −4.84 eV for Lu on O (5+), −3.00 eV for Ti on O (4+), −2.05 eV for Lu on O (4+, spin 1/2), 0.09 eV for interstitial Lu (2+, spin 1/2), 0.33 eV for Ti on O (3+, spin 1/2), 1.07 eV for Lu on O (3+), 0.90 eV for the O vacancy (+, spin 1/2), 3.98 eV for Ti on O (2+), 4.78 eV for Lu on O (2+, spin 1/2), 5.61 eV for O on Ti (+, spin 1/2), 6.02 eV for O on Lu (+) and 8.83 eV for Lu on O (+). Interstitial Ti (4+) has 6 O at 1.88 to 2.10 Å.", "n-type limit: 0.00 eV, counted from the conduction-band bottom into the gap. With the Fermi level there, the Ti vacancy (4−) costs nothing. By HSE06's edges that is too near the edge to tell whether n-type doping is hindered. This is with chemical potentials, counted from the elements at 0 K, of −4.23 eV for Lu, −2.41 eV for Ti and −3.79 eV for O, in equilibrium with solid TiO₂ from the Materials Project, solid Lu₂Ti₂O₇ (structure by analogy) and solid Lu₃Ti₄O₁₂ (structure by analogy). The limit depends on how stable solid Lu₂Ti₂O₇ and solid Lu₃Ti₄O₁₂ really are, for which only a predicted structure was used.", "In that growth, with the Fermi level at the conduction-band bottom, the formation energies, in the order in which the acceptors would pin it, are −0.01 eV for the Ti vacancy (4−), 0.30 eV for the Lu vacancy (3−), 0.10 eV for Lu on Ti (−), 0.93 eV for interstitial O (2−), 3.97 eV for O on Lu (5−), 2.89 eV for the Ti vacancy (3−, spin 1/2), 4.05 eV for O on Lu (4−, spin 1/2), 4.52 eV for O on Ti (4−), 5.57 eV for O on Lu (3−), 6.07 eV for O on Ti (3−, spin 1/2), 4.34 eV for Ti on O (2−), 4.72 eV for the Lu vacancy (2−, spin 1/2), 3.58 eV for interstitial O (−, spin 1/2), 7.76 eV for O on Lu (2−, spin 1/2), 4.02 eV for Ti on O (−, spin 1/2), 9.07 eV for O on Ti (2−), 6.96 eV for Lu on O (−), 10.62 eV for O on Lu (−) and 11.39 eV for O on Ti (−, spin 1/2). Where a defect costs more at a greater charge, by these energies it never takes that charge with the Fermi level in the gap. Around the Ti vacancy (4−), its 6 nearest O (at first 1.89 to 2.10 Å away) move about 0.25 Å outwards.", "O on Lu (3+), O on Lu (2+) and O on Ti (2+) are left out, since each doesn't hold that charge here, and takes electrons from the valence band or from distant atoms. O on Ti (6−), O on Ti (5−), Lu on O (3−), Lu on O (2−), Ti on O (4−) and Ti on O (3−) are left out, since each doesn't hold that charge here, and gives electrons to the conduction band or to distant atoms. Whether a defect holds a charge was tested only in PBEsol or r²SCAN, so a state that is left out might be held with the Fermi level between r²SCAN's band edge and HSE06's. The n-type limit lies beyond r²SCAN's own band edge, so such a state could pin the Fermi level sooner. A hole or an electron in a wide orbital that is made of a band's own states is taken to move with that band's edge from r²SCAN to HSE06. The formation energies above include that change, which is 0.70 eV for the Lu vacancy (2−, spin 1/2), 1.18 eV for Lu on O (−), 1.18 eV for Ti on O (2−) and 0.59 eV for Ti on O (−, spin 1/2).", "A self-trapped electron in the perfect crystal, which isn't counted here, costs nothing with the Fermi level 0.57 eV below the conduction-band bottom, so by this method it pins the Fermi level there first.", "A separate study of Ti on Lu found a state at a charge of −2 that isn't counted here. In the same growth it would put the n-type limit at 0.17 eV, so the one that is given may be too hopeful."]}, "run_times": {"this_property": ["Our DFT code, r²SCAN single point (34 atoms, 30 k-points): 36 s on 4 vCPUs (Intel Xeon).", "Our DFT code, HSE06 single point with band energies (34 atoms, 25 k-points, bands at 5 k-points): 3.6 min on 16 vCPUs (AMD EPYC).", "Our DFT code, r²SCAN single point with band energies (34 atoms, 54 k-points, bands at 4 k-points): 7 s on 16 vCPUs (AMD EPYC).", "Our DFT code, r²SCAN DFPT Γ-point phonons, permittivity and Born charges with their ground state (34 atoms, 30 k-points, further k-points of its own for the field's response): 2.1 min on 16 vCPUs (AMD EPYC).", "pydefect, finite-size charge corrections, 146 runs: 2 to 4 s each on 4 vCPUs, summing to 5.8 min.", "Its runs, timed or not, include those on the perfect crystal, and any on an element, but not those behind its hull of competing phases."]}}